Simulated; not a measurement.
{"formula": "Rb3Cu2ZnF9", "space_group": "C2", "property": "Bader charges", "method": {"name": "r²SCAN+U (U = 3 eV on Cu), with Bader's analysis of the density", "program": "our DFT code", "known_error": "In our tests on over 100 crystals, our DFT code's and VASP's mean charges of an element differed by 0.01 e in the median, and by about 0.3 e at most, in perchlorates, where our DFT code's match a calculation with all the electrons."}, "notes": ["A Bader charge is not an oxidation state: in a salt it's usually smaller, and in an alloy it also counts how the atoms share the space.", "Our own script averages the atoms' charges, and gives any maximum of the density on a bond between two like atoms of a non-metal or metalloid to those atoms.", "The remaining notes are on the crystal's structure and ground state.", "In our tests on five chlorides and bromides, the gap in r²SCAN with a U was up to 1.5 eV too narrow. We have tested no fluoride, whose gap may be several eV too narrow.", "r²SCAN+U can choose the wrong magnetic order, or give one to a crystal that really has none.", "With a U, an order of the d orbitals can distort a crystal far more than it really does."], "values": {"mean_charges_e": {"Rb": 0.9, "Cu": 1.43, "Zn": 1.52, "F": -0.79}, "mean_basin_volumes_Å3": {"Rb": 21.6, "Cu": 9.0, "Zn": 8.6, "F": 13.1}}, "structure": {"cell": {"a": 9.958, "b": 5.882, "c": 7.144, "beta": 91.8}, "sites": [["Rb", "2a", 0, 0, 0], ["Rb", "4c", 0.168, 0.5124, 0.6687], ["Cu", "4c", 0.1633, 0.5038, 0.1705], ["Zn", "2b", 0, 0.0145, 0.5], ["F", "2a", 0, 0.4903, 0], ["F", "4c", 0.078, 0.7797, 0.3377], ["F", "4c", 0.0844, 0.274, 0.3301], ["F", "4c", 0.172, 0.0154, 0.6661], ["F", "4c", 0.2409, 0.7212, 0.0116]], "relaxed_in": "r²SCAN+U (U = 3 eV on Cu)", "starting_structure": "a calculated one from the Alexandria database"}, "ground_state": {"method": "r²SCAN+U", "program": "our DFT code", "energy_above_hull_meV_per_atom": 14, "magnetic_order": "antiferromagnetic"}, "notes_on_the_results": {"notes": ["The remaining notes are on the crystal's structure and ground state.", "The crystal's relaxation began in space group P-3m1 with 15 atoms in the primitive cell, and didn't keep that symmetry."]}, "run_times": {"this_property": ["Our DFT code, r²SCAN+U single point with Bader charges (30 atoms, 90 k-points, spin-polarised): 2.6 min on 16 vCPUs (Intel Xeon)."]}}